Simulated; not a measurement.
{"formula": "Ti2Nb3Cu2", "space_group": "C2/m", "property": "magnetic ground state among collinear orders", "method": {"name": "r²SCAN", "program": "dft", "known_error": "On metals with no moment on V to Ni or in an f shell in our tests, it told rightly whether a magnet has a net moment or is an antiferromagnet in 4 of 7, gave moments to 7 of 18 that have no magnetic order, and made weak magnets' moments several times too large. Its competing phases and elements may have used any of our builds. Put on one zero, their energies agreed within 0.13 meV per atom in nine of ten, but about one magnetic run in fifty ended in another state."}, "notes": ["The moments are spins alone, and a site's is that within a sphere whose radius is about 0.4 of its atom's shortest bond.", "A label such as Nb1 counts that element's sites, in the structure's order.", "The polarisation is averaged over about 0.1 eV.", "r²SCAN can give a metal moments that are too large, or that the real one lacks, and can choose the wrong order."], "caution": "Some of these results are doubtful; see the notes after them.", "values": {"magnetic_order": "ferromagnetic", "kind_of_order_is_decided_in_this_method": false, "net_moment_μB_per_formula_unit": 1.77, "magnetisation_T": 0.18, "site_moments_μB": {"Ti": 0.57, "Nb1": -0.11, "Nb2": 0.1, "Cu": 0.04}, "spin_polarisation_at_fermi_level_percent": 6, "list_of_orders": [{"order": "parallel spins", "energy_meV_per_magnetic_atom": 0}, {"order": "spins opposed in all of the Ti–Ti pairs at 3.89 Å and none at 5.85 Å", "energy_meV_per_magnetic_atom": 0.6}, {"order": "spins opposed in half of the Ti–Ti pairs at 3.89 Å and all at 5.85 Å", "energy_meV_per_magnetic_atom": 4.7}, {"order": "spins opposed in all of the Ti–Ti pairs at 3.89 Å and all at 5.85 Å", "energy_meV_per_magnetic_atom": 5.4}]}, "structure": {"cell": {"a": 18.032, "b": 4.443, "c": 2.786, "beta": 90.7}, "sites": [["Ti", "4i", 0.1619, 0, 0.4388], ["Nb", "2a", 0, 0, 0], ["Nb", "4i", 0.4248, 0, 0.307], ["Cu", "4i", 0.2876, 0, 0.9702]], "relaxed_in": "r²SCAN", "starting_structure": "a calculated one from the Alexandria database"}, "ground_state": {"method": "r²SCAN", "program": "dft", "energy_above_hull_meV_per_atom": 86}, "notes_on_the_results": {"notes": ["By their coarse meshes of k-points, the list's energies can be several meV off.", "The magnetic order is undecided, since the lowest states are too close to rank with confidence. One of them has opposed spins and no net moment, and the values are for another.", "No state is clearly lower than this one, of those found from 15 collinear starts. The list's distances and energies, per Ti, are from rougher runs with fewer k-points, on the structure relaxed from parallel spins. With the two compared states relaxed and with the full k-points, the best other state lies 0.1 meV per Ti lower. That is so slight that parallel spins are shown by convention. The list leaves out further states, from +5.9 up."]}}